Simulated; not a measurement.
{"formula": "CaV3O6", "space_group": "P4_2/nmc", "property": "relaxed structure and formation energy", "method": {"name": "r²SCAN+U (U = 1 eV on V)", "program": "dft", "known_error": "On oxides and halides with a U in our tests, it missed measured formation enthalpies by 0.03 eV per atom and volumes by 1% on average. Its competing phases and elements may have used any of our builds. Put on one zero, their energies agreed within 0.13 meV per atom in nine of ten, but about one magnetic run in fifty ended in another state."}, "notes": ["A learned potential took the relaxation's first steps, and DFT finished it. No distortion of lower symmetry was looked for, except any that an order of spins or orbitals brings, so the crystal may be unstable against one.", "The hull is built from a list of measured and predicted phases of these elements, in the same method. Most of those were relaxed by a learned potential and then loosely by DFT, which in a few left the potential's cell as it was.", "The energies of the metals with a U, and of O₂, F₂ and Cl₂, each have a shift that is fitted to measured formation enthalpies.", "The states at the Fermi level are averaged over about 0.1 eV.", "A label such as V1 counts that element's sites, in the structure's order.", "The formation energy is relative to fcc Ca, V's fitted energy and O₂'s fitted energy.", "r²SCAN+U can choose the wrong magnetic order, or give one to a crystal that really has none."], "caution": "Some of these results are doubtful; see the notes after them.", "values": {"formation_energy_eV_per_atom": -2.695, "energy_above_hull_meV_per_atom": 44, "band_gap_eV": 0.0, "states_at_fermi_level_per_eV_per_atom": 0.14, "unenhanced_sommerfeld_coefficient_mJ_per_K2_per_mol_of_atoms": 0.34, "density_g_per_cm3": 4.61, "volume_Å3_per_atom": 10.4, "magnetic_order": "ferromagnetic", "kind_of_order_is_decided_in_this_method": true, "net_moment_μB_per_formula_unit": 5.0, "dimensions_of_bonding": 3, "is_polar": false, "nearest_neighbours_Å": {"V–O": 1.87, "Ca–O": 2.32}, "neighbours": {"Ca": "10 O at 2.32 to 2.73 Å", "V1": "4 O at 1.96 Å [VO₄ square]", "V2": "4 O at 1.87 Å [VO₄ tetrahedron, angles 99 to 115°]", "V3": "6 O (2 at 1.93, 2 at 1.99 and 2 at 2.02 Å) [VO₆ octahedron]", "O1": "3 V (1 at 1.96 and 2 at 1.99 Å) and 2 Ca at 2.73 Å", "O2": "2 V at 1.93 Å (150° apart) and 2 Ca at 2.32 and 2.40 Å", "O3": "3 V (1 at 1.87 and 2 at 2.02 Å) and 1 Ca at 2.51 Å"}, "shortest_distances_of_other_pairs_Å": {"Ca–V": 3.11, "V–V": 3.23, "Ca–Ca": 3.75}, "lowest_mixture_of_other_formulas": [{"formula": "CaV2O5", "space_group": "Pmmn", "share_of_atoms": 0.4, "formation_energy_eV_per_atom": -2.814, "structure_is_from": "the Materials Project"}, {"formula": "CaV2O4", "space_group": "P2_1/c", "share_of_atoms": 0.35, "formation_energy_eV_per_atom": -2.81, "structure_is_from": "the Materials Project"}, {"formula": "V2O3", "space_group": "C2/c", "share_of_atoms": 0.25, "formation_energy_eV_per_atom": -2.517, "structure_is_from": "the Materials Project"}], "energy_above_that_mixture_meV_per_atom": 44}, "structure": {"origin_choice": 2, "cell": {"a": 7.45, "c": 7.492}, "sites": [["Ca", "4d", 0.25, 0.25, 0.2216], ["V", "2a", 0.75, 0.25, 0.75], ["V", "2b", 0.75, 0.25, 0.25], ["V", "8e", 0, 0, 0], ["O", "8f", 0.0635, 0.9365, 0.25], ["O", "8g", 0.25, 0.0578, 0.9648], ["O", "8g", 0.25, 0.559, 0.5875]], "relaxed_in": "r²SCAN+U (U = 1 eV on V)", "before_relaxation": {"source": "a calculated one from the Open Quantum Materials Database", "space_group": "P4_2/nmc", "origin_choice": 2, "cell": {"a": 7.482, "c": 7.55}, "sites": [["Ca", "4d", 0.25, 0.25, 0.2199], ["V", "2a", 0.75, 0.25, 0.75], ["V", "2b", 0.75, 0.25, 0.25], ["V", "8e", 0, 0, 0], ["O", "8f", 0.0627, 0.9373, 0.25], ["O", "8g", 0.25, 0.057, 0.9623], ["O", "8g", 0.25, 0.553, 0.5826]]}}, "notes_on_the_results": {"notes": ["Through its 10 O, Ca shares faces with 4 V, edges with 2 Ca and 6 V, and corners with 4 Ca and 2 V. Through its 4 O, V1 shares edges with 4 Ca, and corners with 8 V (V–O–V 110°). Through its 4 O, V2 shares corners with 4 Ca and 8 V (V–O–V 112°). Through its 6 O, V3 shares faces with 2 Ca, edges with 2 Ca, and corners with 10 V (V–O–V 110 to 150°).", "Another structure of this formula, one built by analogy with a form of CaMn₃O₆, in space group Cm, lies 93 meV per atom above the crystal.", "Occupations of the d shells' natural orbitals, out of 1 for each spin, with U = 1 eV on V: V1, majority 0.99 × 2, 0.33, 0.20, 0.14 and minority 0.25, 0.12, 0.10, 0.06 × 2; V2, majority 0.98, 0.62, 0.29 × 2, 0.26 and minority 0.21 × 2, 0.18, 0.13, 0.08; V3, majority 0.95, 0.75, 0.31, 0.26, 0.20 and minority 0.25, 0.22, 0.13, 0.11, 0.08.", "The electrons with a U may settle in several states, and this is the lowest that a search found in this cell.", "The crystal comes out as a metal with its U, which suits insulators: a U favours moments, and an order of charges or orbitals that would open a gap can be missed."]}, "run_times": {"relaxation_and_ground_state": ["The learned potential PET-OMat, first guess at the structure, which DFT may not use (40 atoms): 10 s on 4 vCPUs (AMD EPYC).", "r²SCAN+U single point (40 atoms, 3×3×3 k-mesh, spin-polarised): 19 s on 16 vCPUs (AMD EPYC).", "r²SCAN+U single point, 3 runs (40 atoms, spin-polarised): from 34 s to 55 s (both of those: 18 k-points, light settings) on 4 vCPUs, summing to 2.2 min.", "r²SCAN+U search for the lowest filling of the orbitals (40 atoms, 8 k-points, spin-polarised, light settings): 23 min on 4 vCPUs (Intel Xeon Platinum 8259CL).", "r²SCAN+U search for the lowest filling of the orbitals (40 atoms, 8 k-points, spin-polarised, light settings): 14 s on 16 vCPUs (AMD EPYC).", "r²SCAN+U relaxation (40 atoms, 48 k-points, spin-polarised, 9 steps): 5.5 min on 4 vCPUs (Intel Xeon 6975P-C).", "r²SCAN+U relaxation, 2 runs (40 atoms, spin-polarised): 7 s (240 k-points, 2 steps) and 8 s (96 k-points, 6 steps) on one H100 GPU.", "r²SCAN+U single point, 19 runs (light settings): from 24 s (40 atoms, 96 k-points) to 4.3 min (40 atoms, 96 k-points, spin-polarised) on 16 vCPUs (AMD EPYC), summing to 31 min.", "r²SCAN+U relaxation, 2 runs (40 atoms, 240 k-points, spin-polarised): 2.8 min (5 steps) and 5.4 min (4 steps) on 16 vCPUs (AMD EPYC).", "r²SCAN+U single point with band energies (40 atoms, 240 k-points, bands at 161 k-points, spin-polarised): 2.0 min on 16 vCPUs (AMD EPYC).", "r²SCAN+U single point with band energies (40 atoms, 240 k-points, bands at 14 k-points, spin-polarised): 5 s on one H100 GPU.", "Together these used 13 vCPU-hours and 20 s of an H100."]}}